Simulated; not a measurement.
{"formula": "La3ScAl2O9", "space_group": "P-3m1", "property": "dielectric response", "method": {"name": "r²SCAN perturbation theory, at 0 K", "program": "dft"}, "notes": ["The indices and the reflectance, at normal incidence, hold well below the gap and above the vibrations, and the polarisability is by Clausius and Mossotti's relation. A single permittivity is a mean over directions, and the single index and the reflectance follow from the mean electronic permittivity. The principal indices are listed lowest first, and the birefringence is their spread.", "Tensors have x along a and y in the plane of a and b, and a Born tensor is that of the atom at its site's listed position, with a row for each direction of the field. An element's sites are numbered in the structure's order.", "The listed frequencies are harmonic, at Γ and transverse, with each degenerate set given once, and a negative one is imaginary. Stability away from Γ wasn't calculated.", "The remaining notes are on the crystal's structure and ground state.", "The gap in r²SCAN is typically 20 to 30% too narrow, by our tests."], "caution": "Some of these results are doubtful; see the notes after them.", "structure": {"cell": {"a": 5.464, "c": 6.724}, "sites": [["La", "1a", 0, 0, 0], ["La", "2d", "1/3", "2/3", 0.325], ["Sc", "1b", 0, 0, 0.5], ["Al", "2d", "1/3", "2/3", 0.8386], ["O", "3e", 0.5, 0, 0], ["O", "6i", 0.173, 0.827, 0.6782]], "relaxed_in": "r²SCAN", "starting_structure": "a calculated one from the Alexandria database"}, "values": {"static_permittivity": null, "electronic_permittivity": 4.7, "ionic_permittivity": null, "refractive_index": 2.17, "principal_refractive_indices": [2.166, 2.166, 2.17], "birefringence": 0.004, "reflectance_below_the_gap": 0.136, "electronic_polarisability_Å3_per_formula_unit": 22.9, "static_permittivity_tensor": null, "electronic_permittivity_tensor": [[4.69, 0, 0], [0, 4.69, 0], [0, 0, 4.71]], "born_charges_e": [{"site": "La1", "mean": 4.44, "tensor": [[4.35, 0, 0], [0, 4.35, 0], [0, 0, 4.62]]}, {"site": "La2", "mean": 4.45, "tensor": [[4.49, 0, 0], [0, 4.49, 0], [0, 0, 4.35]]}, {"site": "Sc", "mean": 3.73, "tensor": [[3.67, 0, 0], [0, 3.67, 0], [0, 0, 3.85]]}, {"site": "Al", "mean": 3.04, "tensor": [[3.05, 0, 0], [0, 3.05, 0], [0, 0, 3.02]]}, {"site": "O1", "mean": -2.53, "tensor": [[-2.5, 0, 0], [0, -2.5, 0.1], [0, 0, -2.57]]}, {"site": "O2", "mean": -2.59, "tensor": [[-2.66, 0.11, -0.24], [0.11, -2.54, 0.14], [-0.18, 0.1, -2.58]]}], "infrared_active_frequencies_cm-1": [-58, 95, 102, 105, 117, 242, 339, 352, 425, 428, 464, 508, 522, 658, 672, 779], "permittivity_that_each_adds": null, "other_optical_frequencies_cm-1": [-117, -76, 67, 99, 105, 253, 387, 395, 485, 527, 641, 822], "highest_polar_longitudinal_frequency_cm-1": 798}, "ground_state": {"method": "r²SCAN", "program": "dft", "energy_above_hull_meV_per_atom": 51, "magnetic_order": "none"}, "notes_on_the_results": {"notes": ["The static permittivity is too unsure to count as a result. A vibration at Γ is imaginary, at 117i cm⁻¹, so in r²SCAN the crystal would distort, unless zero-point motion or heat holds it. The ions' response holds only at a minimum. Moving the atoms along the vibration at 117i cm⁻¹ would lower the space group to P321. From the electrons and the real vibrations alone, the static permittivity would be 59.9 in the plane of a and b and 70.0 along c, with a mean of 63.3. That leaves out a polar vibration that came out imaginary or at zero, so a real crystal's value may be far higher for a field along that vibration's dipole.", "The lowest optical vibration's kinetic energy is 100% O, and the highest one's 93% O.", "By site, the lowest vibration's kinetic energy is 60% O2 and 40% O1.", "The structure's symmetry forbids piezoelectricity."], "on_the_method": {"known_error": "In our tests against measurements, in r²SCAN, electronic permittivities under 5, in transition metals' compounds, were typically 10% off (4 crystals)."}}, "run_times": {"this_property": ["r²SCAN DFPT Γ-point phonons, permittivity and Born charges with their ground state (15 atoms, 72 k-points, further k-points of its own for the field's response): 19 s on 16 vCPUs (AMD EPYC)."]}}